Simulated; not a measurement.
{"formula": "CuNbO3", "space_group": "P2_1/c", "property": "band gap under pressure", "method": {"name": "r²SCAN, from cells of slightly less and more volume with the shape and atoms relaxed, at 0 K", "program": "dft", "known_error": "In our tests of r²SCAN on nine mostly stiff crystals without moments, the gap's dE/d ln V was on average 1.0 eV from the measured one and its dE/dP 7 meV per GPa, though a soft crystal's error per GPa can be many times that."}, "notes": ["The remaining notes are on the crystal's structure and ground state.", "A real form can lie above another if it is made at high pressure or temperature. DFT can also misrank two forms, as r²SCAN puts rutile above anatase, and hcp Co above bcc.", "r²SCAN binds monovalent Cu in oxides too weakly against divalent Cu and the metal, by about 0.1 eV for each Cu atom in our test against measurement. So it makes Cu₂O unstable against CuO and Cu, though the real one is stable.", "r²SCAN puts Cu's and Ag's filled d levels too high, so such a compound's gap is typically 0.8 to 1.5 eV too narrow, and can close."], "caution": "Some of these results are doubtful; see the notes after them.", "values": {"gap_slope_with_pressure_meV_per_GPa": null, "gap_slope_with_log_volume_eV": null, "least_direct_gap_slope_with_log_volume_eV": null, "hydrostatic_bulk_modulus_GPa": 180}, "structure": {"cell": {"a": 5.65, "b": 5.115, "c": 7.685, "beta": 95.35}, "sites": [["Cu", "4e", 0.2403, 0.2303, 0.0025], ["Nb", "4e", 0.2584, 0.7321, 0.2815], ["O", "4e", 0.0527, 0.0646, 0.8079], ["O", "4e", 0.247, 0.6215, 0.0056], ["O", "4e", 0.437, 0.0549, 0.1917]], "relaxed_in": "r²SCAN", "starting_structure": "a measured one from the Crystallography Open Database"}, "ground_state": {"method": "r²SCAN", "program": "dft", "energy_above_hull_meV_per_atom": 73, "band_gap_eV": 0.82, "magnetic_order": "none"}, "notes_on_the_results": {"notes": ["With 2% less and more volume (steps of 0.02 in ln V), and the shape and atoms relaxed, the pressure changes by +3.83 and −3.38 GPa, which is a bulk modulus of 180 GPa. Each 1% of volume changes a by 0.23%, b by 0.27% and c by 0.53%, and the angles too.", "The r²SCAN gap changes by +37 meV when squeezed and by −18 meV when stretched. Those make no single slope. The squeezed side alone gives a dE/d ln V of −1.84 eV and the stretched side −0.91, and neither counts as a result.", "The least direct gap changes by +44 meV when squeezed and by −23 meV when stretched. Those make no single slope. The squeezed side alone gives a dE/d ln V of −2.21 eV and the stretched side −1.17, and neither counts as a result.", "The remaining notes are on the crystal's structure and ground state.", "The crystal's relaxation began in space group Pc with 20 atoms in the primitive cell, and ended within 0.03 Å of the higher symmetry of space group P2_1/c.", "Another structure of this formula, a measured one (COD 1530352) in space group C2/m, lies 41 meV per atom below the crystal."]}, "run_times": {"this_property": ["r²SCAN relaxation in a fixed cell, 9 runs (20 atoms, 168 k-points): from 31 s (1 step) to 1.9 min (7 steps) on 16 vCPUs, summing to 9.4 min.", "r²SCAN single point with band energies, 3 runs (20 atoms, 96 k-points, bands at 45 k-points): 6 to 17 s each on 16 vCPUs (AMD EPYC), summing to 39 s.", "Together these used 2.7 vCPU-hours."]}}